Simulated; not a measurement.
{"formula": "Cs2BeH4", "space_group": "Pnma", "property": "refractive index and optical absorption", "method": {"name": "r²SCAN by independent particles, moved to HSE06's gap, without excitons, local fields, phonons or spin–orbit coupling", "program": "dft", "known_error": "In our tests on 54 crystals with direct gaps over 1.2 eV, it missed the refractive index measured below the gap by 3% on average, while Abbe numbers were about a quarter too high, and absorption near the edge was often only half the measured."}, "notes": ["The remaining notes are on the crystal's structure and ground state.", "The gap in r²SCAN is typically 20 to 30% too narrow, by our tests."], "caution": "The crystal's structure or ground state is in some doubt; see the notes after the results.", "structure": {"cell": {"a": 8.382, "b": 6.077, "c": 10.637}, "sites": [["Cs", "4c", 0.0143, 0.25, 0.1812], ["Cs", "4c", 0.3447, 0.25, 0.9038], ["Be", "4c", 0.25, 0.25, 0.5874], ["H", "4c", 0.1946, 0.25, 0.4564], ["H", "4c", 0.4245, 0.25, 0.596], ["H", "8d", 0.1877, 0.0532, 0.6499]], "relaxed_in": "r²SCAN", "starting_structure": "a guess, made by putting other elements into another crystal's structure, and relaxing or resizing it with learned potentials"}, "values": {"refractive_index_at_long_wavelengths": 1.7, "electronic_permittivity": 2.89, "refractive_index_at_589_nm": 1.73, "birefringence_at_long_wavelengths": 0.001, "birefringence_at_589_nm": 0.001, "abbe_number": 30, "onset_of_direct_absorption_at_1_per_μm_eV": 5.39, "onset_above_band_gap_eV": 0.01, "onset_of_direct_absorption_at_10_per_μm_eV": 5.63, "direct_absorption_at_589_nm_per_μm": 0, "efficiency_of_an_ideal_solar_cell_0.5_μm_thick_by_direct_absorption_percent": 0.0}, "ground_state": {"method": "r²SCAN", "program": "dft", "energy_above_hull_meV_per_atom": 0, "magnetic_order": "none"}, "notes_on_the_results": {"notes": ["Every transition is moved up by 0.61 eV, which makes the least direct gap 5.39 eV, as in HSE06. That is also its band gap, to within 0.02 eV.", "The transition across r²SCAN's least direct gap, at Γ, is allowed: its Kane energy 2|p|²/m is 1.18 eV, as a mean over polarisations (0.00 along a, 3.5 along b and 0.00 along c).", "Some polarisation reaches 1 per μm at 5.39 eV, and at 5.50 eV all of them do, a spread of 0.10 eV. By axis, it is first reached at 5.50 eV along a, 5.39 eV along b and 5.44 eV along c.", "Up to 12 eV, the mean ε₂, smoothed by 0.1 eV, has a peak of 3.8 at 6.4 eV.", "The onsets share the error of HSE06's gap. In our tests on crystals other than halides to which it gave 4 to 6 eV, HSE06 missed 14 measured band gaps by 0.4 eV on average, nearly always too narrow, and 28 edges of absorption by as much, either way.", "The remaining notes are on the crystal's structure and ground state.", "Learned potentials relaxed some other structures of this formula and put them higher, and DFT didn't calculate them, so one may still be lower."]}, "run_times": {"this_property": ["HSE06 single point with band energies (28 atoms, 12 k-points, bands at 10 k-points): 29 s on 16 vCPUs (Intel Xeon).", "r²SCAN single point with independent-particle optics (28 atoms, 36 k-points, 18-point k-mesh for the optics, 153 bands, k·p interpolation between the k-points): 2.7 min on 4 vCPUs (Intel Xeon).", "r²SCAN single point with independent-particle optics (28 atoms, 36 k-points, 1 k-point for the optics, 62 empty bands): 58 s on 4 vCPUs (Intel Xeon).", "Together these used 22 vCPU-minutes."]}}